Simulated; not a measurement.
{"formula": "Cs4K3Au3O2", "space_group": "Immm", "property": "electric field gradients and quadrupole couplings", "method": {"name": "r²SCAN", "program": "dft", "known_error": "These runs use's own PAW data, which differ from the ground state's."}, "notes": ["The gradients are for atoms at rest. Vzz is the tensor's principal value of largest size. A coupling is the size of eQVzz/h, for the isotope's tabulated quadrupole moment Q (Stone, IAEA, INDC(NDS)-0833, 2021). A site's number counts its element's sites in the structure's order.", "Spin–orbit coupling is left out, which can move the gradients at and beside Au. In our tests it moved some heavy elements' by next to nothing, and Bi's in Bi₂Se₃ by over half.", "The remaining notes are on the crystal's structure and ground state.", "In an intermetallic compound, boride, carbide or silicide of a transition metal, the gap in r²SCAN can be too wide as well as too narrow."], "caution": "Some of these results are doubtful; see the notes after them.", "structure": {"cell": {"a": 5.283, "b": 5.781, "c": 28.508}, "sites": [["Cs", "4i", 0, 0, 0.1901], ["Cs", "4j", 0.5, 0, 0.4102], ["K", "2a", 0, 0, 0], ["K", "4j", 0.5, 0, 0.0934], ["Au", "2c", 0.5, 0.5, 0], ["Au", "4i", 0, 0, 0.3218], ["O", "4i", 0, 0, 0.0931]], "relaxed_in": "r²SCAN", "starting_structure": "a calculated one from the Alexandria database"}, "values": {"sites": {"Cs1": {"Vzz_1e21_V_per_m2": -13.9, "asymmetry": 0.18, "isotope": "133Cs", "quadrupole_coupling_size_MHz": 1.15, "highest_NQR_line_MHz": 0.246}, "Cs2": {"Vzz_1e21_V_per_m2": -26.5, "asymmetry": 0.1, "isotope": "133Cs", "quadrupole_coupling_size_MHz": 2.2, "highest_NQR_line_MHz": 0.471}, "K1": {"Vzz_1e21_V_per_m2": -8.66, "asymmetry": 0.02, "isotope": "39K", "quadrupole_coupling_size_MHz": 12.6, "highest_NQR_line_MHz": 6.31}, "K2": {"Vzz_1e21_V_per_m2": -8.62, "asymmetry": 0.09, "isotope": "39K", "quadrupole_coupling_size_MHz": 12.6, "highest_NQR_line_MHz": 6.29}, "Au1": {"Vzz_1e21_V_per_m2": 0.7, "asymmetry": 0.69, "Vzz_axis": "along a", "isotope": "197Au", "quadrupole_coupling_size_MHz": 9.31, "highest_NQR_line_MHz": 5.02}, "Au2": {"Vzz_1e21_V_per_m2": -1.96, "asymmetry": 0.81, "Vzz_axis": "along c (towards a neighbouring Cs)", "isotope": "197Au", "quadrupole_coupling_size_MHz": 26.0, "highest_NQR_line_MHz": 14.3}, "O": {"Vzz_1e21_V_per_m2": -2.31, "asymmetry": 0.28, "isotope": "17O", "quadrupole_coupling_size_MHz": 1.43, "highest_NQR_line_MHz": 0.423}}}, "ground_state": {"method": "r²SCAN", "program": "dft", "energy_above_hull_meV_per_atom": 47, "magnetic_order": "none"}, "notes_on_the_results": {"notes": ["By Löwdin's projections in the DFT code, Au1's d orbitals hold 9.89 electrons, and dxy + dx²−y² − (dxz + dyz)/2 − dz² is +0.01, with z along the axis of Vzz; Au2's d orbitals hold 9.86 electrons, and dxy + dx²−y² − (dxz + dyz)/2 − dz² is 0.00, with z along the axis of Vzz. These counts move charge from anions to cations, so they compare only between sites with like neighbours, and to about 0.03 electron. A positive imbalance makes Vzz more positive, but uneven p orbitals, which aren't counted, often outweigh it.", "The gradient at Au1 and Au2 is less sure than the known error says. Those of linear gold(I) were 11 to 38% too small, and those of square-planar gold(III) up to 1.9 mm/s off, most of all where the measured one is near zero.", "Where the asymmetry is near 1, Vzz's sign and axis say little.", "The remaining notes are on the crystal's structure and ground state.", "The crystal's relaxation began in space group Imm2 with 12 atoms in the primitive cell, and ended within 0.03 Å of the higher symmetry of space group Immm."]}, "run_times": {"this_property": ["r²SCAN single point with electric field gradients (12 atoms, 96 k-points): 44 s on 4 vCPUs (Intel Xeon).", "r²SCAN single point (12 atoms, 96 k-points): 65 s on 4 vCPUs (Intel Xeon).", "Together these used 7.3 vCPU-minutes."]}}